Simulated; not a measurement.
{"formula": "SrCaGa2Sn2", "space_group": "P6_3/mmc", "property": "optical response and colour of a metal", "method": {"name": "r²SCAN", "program": "dft", "known_error": "In our tests on 21 metals, its reflectance near 633 nm missed the measured one by 4 percentage points in the median, but by 19 to 28 in copper, TiN and AuAl₂, and in an earlier test by 38 in VN."}, "notes": ["The spectrum is that of independent particles, without local fields or spin–orbit coupling. The free electrons' damping isn't calculated, but taken as 0.1 eV. The transitions between bands are smeared by 0.1 eV, and their lifetimes, which would smooth peaks and dips, are left out.", "A reflectance is a flat surface's at normal incidence, and the colour is that of its mirror reflection in daylight. They and ε are means over polarisations. The film is free-standing and has that mean ε, and the sunlight is AM1.5G. The sphere is far smaller than the wavelength, and a value for a range is a mean over photon energy."], "caution": "Some of these results are doubtful; see the notes after them.", "structure": {"cell": {"a": 4.511, "c": 18.323}, "sites": [["Sr", "2a", 0, 0, 0], ["Ca", "2b", 0, 0, 0.25], ["Ga", "4f", "1/3", "2/3", 0.1703], ["Sn", "4f", "1/3", "2/3", 0.6207]], "relaxed_in": "r²SCAN", "starting_structure": "a calculated one from the Open Quantum Materials Database"}, "values": {"unscreened_plasma_energy_of_free_electrons_eV": null, "polarisation_of_plasmon_and_onset": "none, as they are those of the mean ε", "lowest_plasmon_eV": null, "interband_onset_eV": null, "reflectance_percent": {"450 nm": 56, "550 nm": 57, "633 nm": 58, "650 nm": 58}, "permittivity_at_633_nm": {"ε1": 16, "ε2": 33}, "interband_ε2": {"0.5 eV": 2.1, "0.75 eV": 3.8, "1 eV": 5.3, "1.25 eV": 8.3, "1.5 eV": 16, "2 eV": 32, "3 eV": 21, "5 eV": 7.0}, "colour_CIELAB": {"L*": 80, "a*": 0, "b*": 1, "C*": 1}, "sunlight_absorbed_by_an_opaque_piece_percent": 48, "daylight_through_a_10_nm_film_percent": 14, "width_of_hyperbolic_range_eV": 0.0, "absorption_of_a_small_sphere_in_water_um2_per_um3": {"400 to 700 nm": 10, "700 to 1350 nm": 1.5}, "mean_interband_ε2_from_800_to_2500_nm": 6.9}, "ground_state": {"method": "r²SCAN", "program": "dft", "energy_above_hull_meV_per_atom": 0, "magnetic_order": "none"}, "notes_on_the_results": {"notes": ["In this method it is a semimetal, whose few free carriers depend on how the Fermi level is smeared. Their plasma energy comes out about 1.5 eV (1.4 across c and 1.5 along c), which is too rough to count as a value, and the plasmon gets none either.", "Up to 8 eV, the mean ε₂ of the transitions between bands has a local peak of 33 at 2.0 eV. It is already over 1 at 0.3 eV, the lowest energy that is looked at, so no onset is given.", "At 633 nm, depending on the polarisation, it reflects 57% across c and 61% along c, a contrast of 4 points.", "The absorption of a small sphere of it in water has no strong, clear peak between 0.5 and 5 eV, but rises to 75 μm² per μm³ by 5 eV. The sphere's plasmon needs ε₁ near −3.5 and a small ε₂.", "From 2.01 eV to 2.67 eV, ε₁ is negative for one polarisation and positive for another, and that is the widest of several such stretches. But to count as hyperbolic it has to be larger in size than ε₂ in both, and no such range is 0.05 eV wide. Within that stretch it comes nearest at 2.53 eV, where ε is 5.6 + 32i across c and −2.6 + 16i along c."]}, "run_times": {"this_property": ["r²SCAN single point with independent-particle optics (12 atoms, 300 k-points, 185 bands, k·p interpolation between the k-points): 1.9 min on 4 vCPUs (AMD EPYC)."]}}